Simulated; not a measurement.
{"formula": "Ca2RhIn3", "space_group": "P6_3/mmc", "property": "relaxed structure and formation energy", "method": {"name": "r²SCAN", "program": "dft", "known_error": "On alloys and other crystals with few anions or none in our tests, it missed measured formation enthalpies by 0.05 eV per atom and volumes by 1.5% on average. Its competing phases and elements may have used any of our builds. Put on one zero, their energies agreed within 0.13 meV per atom in nine of ten, but about one magnetic run in fifty ended in another state."}, "notes": ["A learned potential took the relaxation's first steps, and DFT finished it. No distortion of lower symmetry was looked for, except any that an order of spins or orbitals brings, so the crystal may be unstable against one.", "The hull is built from a list of measured and predicted phases of these elements, in the same method. Most of those were relaxed by a learned potential and then loosely by DFT, which in a few left the potential's cell as it was.", "In our tests the cohesive energies of 22 transition metals missed by 0.4 eV per atom on average, and a compound carries its elements' errors in proportion.", "The states at the Fermi level are averaged over about 0.1 eV.", "The formation energy is relative to fcc Ca, fcc Rh and tetragonal In.", "Our list of phases has no other structure of this formula, so none was compared."], "values": {"formation_energy_eV_per_atom": -0.579, "energy_above_hull_meV_per_atom": 39, "cohesive_energy_eV_per_atom": 3.38, "band_gap_eV": 0.0, "states_at_fermi_level_per_eV_per_atom": 0.48, "unenhanced_sommerfeld_coefficient_mJ_per_K2_per_mol_of_atoms": 1.14, "density_g_per_cm3": 6.27, "volume_Å3_per_atom": 23.3, "magnetic_order": "none", "dimensions_of_bonding": 3, "is_polar": false, "nearest_neighbours_Å": {"Rh–In": 2.84, "Ca–In": 3.29}, "neighbours": {"Ca": "9 In (3 at 3.29 and 6 at 3.47 Å), 3 Rh at 3.46 Å and 4 Ca (3 at 3.57 and 1 at 3.59 Å)", "Rh": "6 In at 2.84 Å and 6 Ca at 3.46 Å [icosahedron]", "In": "2 Rh at 2.84 Å, 4 In (2 at 2.91 and 2 at 3.03 Å) and 6 Ca (2 at 3.29 and 4 at 3.47 Å) [icosahedron]"}, "lowest_mixture_of_other_formulas": [{"formula": "CaRhIn2", "space_group": "Pnma", "share_of_atoms": 0.667, "formation_energy_eV_per_atom": -0.633, "structure_is_from": "the Materials Project"}, {"formula": "CaIn", "space_group": "I4/mmm", "share_of_atoms": 0.333, "formation_energy_eV_per_atom": -0.586, "structure_is_from": "the Materials Project"}], "energy_above_that_mixture_meV_per_atom": 39}, "structure": {"cell": {"a": 5.938, "c": 9.154}, "sites": [["Ca", "4f", "1/3", "2/3", 0.0539], ["Rh", "2a", 0, 0, 0], ["In", "6h", 0.8366, 0.6732, 0.25]], "relaxed_in": "r²SCAN", "before_relaxation": {"source": "a calculated one from the Alexandria database", "space_group": "P6_3/mmc", "cell": {"a": 5.996, "c": 9.191}, "sites": [["Ca", "4f", "1/3", "2/3", 0.0549], ["Rh", "2a", 0, 0, 0], ["In", "6h", 0.8358, 0.6716, 0.25]]}}, "notes_on_the_results": {"notes": ["No lower state came from starting with parallel or opposed spins."]}, "run_times": {"relaxation_and_ground_state": ["The learned potential PET-MAD, first guess at the structure, which DFT may not use (12 atoms): 12 s on 4 vCPUs (AMD EPYC).", "r²SCAN single point, 6 runs (12 atoms): from 12 s (144 k-points, light settings) to 27 s (486 k-points) on 4 vCPUs (AMD EPYC), summing to 2.0 min.", "r²SCAN single point, 3 runs (24 atoms, 72 k-points, spin-polarised, light settings): 16 to 19 s each on 16 vCPUs (AMD EPYC), summing to 52 s.", "r²SCAN relaxation (12 atoms, 196 k-points, 5 steps): 12 s on 16 vCPUs (AMD EPYC).", "r²SCAN single point with band energies (12 atoms, 245 k-points, bands at 88 k-points): 16 s on 16 vCPUs (AMD EPYC).", "Together these used 30 vCPU-minutes."]}}